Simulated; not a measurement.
{"formula": "La2NiPtP2", "space_group": "P-6m2", "property": "plasma frequency and Fermi velocity", "method": {"name": "r²SCAN", "program": "The DFT code and BoltzTraP2 26.3.1", "known_error": "In our tests on 28 metals, its plasma frequencies missed the measured ones by 13% in the median and were mostly too high, most of all in the magnets Fe and FeSn, at 1.7 and 2.6 times the measured."}, "notes": ["BoltzTraP2 interpolated the bands from 150 irreducible k-points. The sums over the Fermi surface are at 300 K, without spin–orbit coupling. The plasma frequency is Drude's, unscreened. All electrons are taken to have one mean free path λ, which isn't calculated. Correlations that make electrons heavier are left out."], "values": {"plasma_frequency_eV": 2.85, "rms_fermi_velocity_1e5_m_per_s": 4.47, "resistivity_times_mean_free_path_1e-16_ohm_m2": 28.1, "lowest_plasma_frequency_eV": 1.75, "highest_plasma_frequency_eV": 3.26, "resistivity_times_mean_free_path_along_best_axis_1e-16_ohm_m2": 22.2, "resistivity_times_mean_free_path_along_worst_axis_1e-16_ohm_m2": 60.5}, "structure": {"cell": {"a": 4.122, "c": 8.273}, "sites": [["La", "2g", 0, 0, 0.2424], ["Ni", "1c", "1/3", "2/3", 0], ["Pt", "1f", "2/3", "1/3", 0.5], ["P", "1d", "1/3", "2/3", 0.5], ["P", "1e", "2/3", "1/3", 0]], "relaxed_in": "r²SCAN", "starting_structure": "a calculated one from the Open Quantum Materials Database"}, "ground_state": {"method": "r²SCAN", "program": "dft", "energy_above_hull_meV_per_atom": 17, "magnetic_order": "none"}, "notes_on_the_results": {"notes": ["The plasma frequency is 3.26 eV in the ab plane and 1.75 along c, with a root mean square of 2.85. On their own k-mesh, these sums have 0.32 states per eV and atom at the Fermi level.", "The resistivity times λ is 22.2 × 10⁻¹⁶ Ω m² in the ab plane and 60.5 along c, with a harmonic mean of 28.1."]}, "run_times": {"this_property": ["r²SCAN single point with band energies, 2 runs (6 atoms, 500 k-points): 19 s (bands at 64 k-points) and 19 s (bands at 150 k-points) on 4 vCPUs (AMD EPYC).", "r²SCAN single point with band energies (6 atoms, 500 k-points, bands at 320 k-points): 10 s on 16 vCPUs (AMD EPYC).", "BoltzTraP2, band interpolation and Boltzmann transport, 2 runs (6 atoms, 6 bands): 3 s (64 irreducible k-points) and 3 s (150 irreducible k-points) on 4 vCPUs (AMD EPYC).", "Together these used 5.6 vCPU-minutes."]}}